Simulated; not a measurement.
{"material": "amorphous SiO₂/largely crystalline HfO₂ with an oxide layer of 50% La and 50% Mg", "family": "dipole layers between amorphous silica and largely crystalline hafnia", "design": {"dopant": "La", "codopant": "Mg", "share": 50}, "added_cations_1e14_per_cm2": {"La": 3.63, "Mg": 3.63}, "method": "Learned potentials made this structure. NEP89 quenched the two films, and PET-MAD relaxed them, and then, with every mass set to 25 u, melted the middle of the stack at 5000 K, held it at 3200 K for 4.5 ps, cooled it to 1400 K in 9 ps and then to 100 K, and relaxed it. r²SCAN at 500 eV (PAW, Γ point, dipole correction) then relaxed it for up to 12 steps, towards 0.12 eV/Å. Atoms tagged 0 stayed where the potentials put them, and those tagged 2 moved as one body. The undoped stacks' and crystalline oxides' values were calculated beforehand in the DFT code, with the same PAW files. A threshold shift is the vacuum step of a blank, which is the same stack with a layer of HfO₂, less this stack's.", "check_against_measurements": "This method missed its check: for six elements, differences between mean shifts were 0.32 V off, where 0.25 was allowed and predicting no change gives 0.44. That supports a large change's direction, and not its size. The other quantities are unchecked.", "limits": "There is no silicon channel, gate metal or fixed charge, and the layer was put at the interface by hand. The potentials have no explicit long-range electrostatics. PET-MAD's energies favour large dipoles more than r²SCAN's do, so it probably exaggerates differences between layers. The slab's free faces can set its gap. The melt's height is fixed by an assumed volume for each oxide, which the added thickness mostly repeats.", "note": "This is one small glass. Its step scatters from glass to glass by 0.6 to 1.2 V, depending on the layer, so only the mean of many is a prediction. A state's shares are as the DFT code divides it among the atoms, and another division would give other shares.", "zero_of_the_shifts": "The blank only adds HfO₂ to HfO₂, which should shift nothing, yet its vacuum step lies 0.26 ± 0.05 V from that of the stack with no layer, for an unknown cause. So the zero of these shifts is unsure by about that much, and those from the blank were mostly more negative than the measured ones.", "threshold_shift_of_all_cells_V": {"mean": -0.512, "standard_error": 0.077, "cells": 128, "mean_from_the_stack_with_no_layer": -0.247}, "r2SCAN": {"vacuum_step_hafnia_less_silica_eV": 0.437, "slab_gap_eV": 2.875, "highest_filled_state_shares": {"O": 0.94, "Si": 0.0, "Hf": 0.06, "La": 0.0, "Mg": 0.0}, "lowest_empty_state_shares": {"O": 0.05, "Si": 0.01, "Hf": 0.0, "La": 0.94, "Mg": 0.0}, "threshold_shift_V": -1.413, "largest_force_left_eV_per_angstrom": 0.097, "dopants": {"La": {"effective_coordination_number": 4.55, "oxygen_bond_angstrom": 2.399, "share_of_its_oxygens_on_Si": 0.53, "share_of_its_oxygens_on_Hf": 0.59}, "Mg": {"effective_coordination_number": 4.06, "oxygen_bond_angstrom": 2.04, "share_of_its_oxygens_on_Si": 0.53, "share_of_its_oxygens_on_Hf": 0.47}}, "Si_O_Si_bridges": 40, "oxygens_on_one_Si": 16, "O_O_bonds": 0}, "structure_from_the_learned_potentials": {"cell_angstrom": [10.5, 10.5, 29.0], "elements": "O O O O O O Si O Si Si Si O O O O O Si Si Si O O O O O O Si Si Si O O O Si O O O O Si O O O O Si O O O O Si Si O O Si Si O O Si O O O O O Si Si Si Si O O O Si O O O Si O O Hf O O Hf O Hf O O O Hf O Hf O O O O Hf O Hf Hf Hf Hf O O O O O O Hf O O O Hf O Hf O O O O Hf O O Hf Hf O O O Hf O O Hf O Hf O O O Hf Hf O O O Hf Hf O O O O Hf O O O O La O Mg La Mg O O La Mg La Mg O O O O O", "tags": "101110011011010001010010011000100001011110010000100011110011111001010101211122122221221112212111211211222111121122221212211221122111221221112221111111111111111111", "positions_angstrom": [[7.99, 2.355, 10.295], [5.072, 6.774, 6.613], [6.059, 4.607, 9.427], [7.819, 4.288, 11.874], [3.522, 8.452, 11.434], [7.881, 7.636, 6.275], [1.552, 8.604, 6.618], [5.72, 9.229, 10.441], [4.572, 5.021, 9.751], [4.148, 9.952, 6.45], [0.278, 10.017, 11.592], [4.511, 6.206, 10.861], [2.979, 3.093, 6.52], [3.192, 2.114, 12.569], [3.766, 5.393, 8.342], [9.77, 1.144, 8.707], [4.413, 2.364, 6.751], [8.707, 8.038, 12.087], [8.202, 1.289, 9.111], [3.653, 3.814, 10.625], [1.189, 4.68, 8.102], [5.832, 3.13, 6.443], [2.132, 0.172, 14.288], [2.469, 7.542, 7.482], [9.342, 5.638, 5.554], [8.274, 6.41, 16.046], [3.147, 1.422, 14.06], [9.357, 4.074, 6.001], [6.7, 7.83, 8.467], [0.802, 9.751, 7.481], [0.982, 6.732, 10.009], [0.252, 5.694, 8.963], [4.373, 0.968, 5.903], [9.897, 6.681, 7.962], [2.63, 5.498, 6.019], [7.752, 7.695, 13.29], [3.447, 0.871, 8.904], [0.55, 1.048, 11.942], [4.463, 7.034, 13.536], [5.732, 2.493, 11.588], [10.468, 4.62, 16.409], [7.42, 2.819, 6.723], [1.883, 1.278, 8.721], [4.551, 4.213, 13.225], [0.444, 3.66, 5.913], [4.423, 2.023, 8.34], [1.805, 4.212, 6.645], [0.62, 0.262, 8.721], [9.305, 9.569, 12.228], [3.784, 10.035, 8.043], [9.432, 7.019, 6.422], [6.34, 7.835, 6.889], [4.939, 10.221, 12.738], [9.897, 4.683, 9.896], [7.061, 8.827, 9.709], [9.644, 7.247, 15.673], [8.34, 2.939, 5.315], [7.462, 1.465, 7.656], [2.212, 6.355, 12.237], [3.698, 0.445, 10.44], [4.362, 3.224, 12.035], [0.986, 7.175, 11.583], [3.779, 6.982, 12.095], [3.541, 6.37, 7.068], [8.438, 3.956, 7.399], [7.801, 10.252, 9.469], [2.795, 9.296, 5.745], [7.317, 2.742, 11.856], [5.598, 9.187, 6.325], [0.449, 9.811, 9.996], [0.24, 7.899, 5.878], [4.458, 9.755, 11.298], [7.693, 3.103, 21.667], [0.2, 4.115, 13.145], [2.495, 6.855, 19.484], [6.927, 7.346, 16.175], [7.693, 10.104, 21.668], [3.855, 1.349, 22.164], [3.244, 0.188, 17.509], [1.189, 6.598, 23.259], [7.737, 1.351, 23.624], [10.221, 6.6, 21.865], [10.22, 3.1, 21.867], [3.051, 9.691, 15.859], [2.484, 4.849, 23.635], [1.19, 3.098, 23.26], [2.137, 5.424, 15.259], [4.443, 0.948, 14.97], [10.191, 2.044, 15.183], [7.736, 4.85, 23.622], [6.444, 3.098, 23.254], [8.046, 7.893, 10.614], [9.107, 4.849, 22.152], [9.585, 4.121, 18.207], [2.375, 2.903, 19.631], [2.901, 10.172, 19.495], [0.043, 1.349, 23.68], [8.908, 4.958, 19.975], [6.564, 9.436, 18.272], [5.297, 1.348, 23.685], [0.639, 3.463, 19.065], [6.146, 6.372, 18.84], [1.19, 10.098, 23.26], [0.043, 4.85, 23.681], [2.443, 6.602, 21.678], [9.606, 10.104, 17.562], [4.431, 2.39, 16.582], [3.363, 4.92, 19.943], [10.245, 10.016, 19.441], [10.219, 10.098, 21.868], [1.499, 8.532, 16.067], [8.767, 0.857, 19.71], [4.968, 10.098, 21.872], [6.444, 6.597, 23.253], [2.484, 1.352, 23.636], [5.296, 8.347, 23.685], [0.967, 6.572, 16.397], [9.107, 1.349, 22.152], [1.402, 8.721, 19.352], [2.442, 3.103, 21.677], [7.694, 6.602, 21.667], [5.559, 7.889, 17.635], [8.14, 5.168, 14.986], [2.484, 8.351, 23.634], [3.856, 8.348, 22.162], [9.071, 8.291, 19.967], [7.991, 6.643, 19.56], [5.297, 4.848, 23.685], [7.736, 8.35, 23.622], [8.55, 2.604, 17.529], [7.733, 0.586, 17.934], [0.889, 3.638, 14.967], [0.042, 8.347, 23.682], [4.968, 3.098, 21.872], [3.707, 6.801, 17.818], [6.444, 10.097, 23.254], [9.107, 8.348, 22.151], [9.924, 6.858, 12.155], [3.766, 1.393, 20.075], [3.87, 8.396, 19.968], [4.968, 6.598, 21.87], [3.855, 4.848, 22.163], [2.442, 10.105, 21.678], [0.988, 6.243, 18.32], [3.4, 3.257, 17.981], [4.694, 8.672, 15.927], [6.265, 9.228, 14.3], [8.528, 5.926, 17.623], [8.925, 5.293, 13.15], [7.725, 2.708, 15.323], [4.503, 4.983, 18.17], [5.066, 4.217, 16.182], [6.118, 1.709, 17.258], [0.97, 3.148, 11.253], [4.124, 5.365, 14.682], [10.042, 10.228, 15.3], [7.91, 4.524, 9.842], [7.835, 0.249, 15.703], [2.658, 2.623, 15.094], [1.121, 8.716, 12.098], [7.815, 1.923, 13.115], [1.26, 0.9, 19.507]]}, "structure_after_r2SCAN": {"cell_angstrom": [10.5, 10.5, 29.0], "elements": "O O O O O O Si O Si Si Si O O O O O Si Si Si O O O O O O Si Si Si O O O Si O O O O Si O O O O Si O O O O Si Si O O Si Si O O Si O O O O O Si Si Si Si O O O Si O O O Si O O Hf O O Hf O Hf O O O Hf O Hf O O O O Hf O Hf Hf Hf Hf O O O O O O Hf O O O Hf O Hf O O O O Hf O O Hf Hf O O O Hf O O Hf O Hf O O O Hf Hf O O O Hf Hf O O O O Hf O O O O La O Mg La Mg O O La Mg La Mg O O O O O", "tags": "101110011011010001010010011000100001011110010000100011110011111001010101211122122221221112212111211211222111121122221212211221122111221221112221111111111111111111", "positions_angstrom": [[7.972, 2.376, 10.26], [5.072, 6.774, 6.613], [6.068, 4.573, 9.33], [7.765, 4.317, 11.827], [3.531, 8.424, 11.313], [7.881, 7.636, 6.275], [1.552, 8.604, 6.618], [5.753, 9.246, 10.432], [4.6, 5.008, 9.718], [4.148, 9.952, 6.45], [0.307, 10.02, 11.562], [4.592, 6.196, 10.818], [2.979, 3.093, 6.52], [3.139, 2.163, 12.48], [3.766, 5.393, 8.342], [9.77, 1.144, 8.707], [4.413, 2.364, 6.751], [8.747, 8.046, 12.04], [8.202, 1.289, 9.111], [3.66, 3.834, 10.561], [1.189, 4.68, 8.102], [5.832, 3.13, 6.443], [2.03, 0.287, 14.202], [2.469, 7.542, 7.482], [9.342, 5.638, 5.554], [8.254, 6.525, 15.947], [3.057, 1.519, 13.99], [9.357, 4.074, 6.001], [6.7, 7.83, 8.467], [0.802, 9.751, 7.481], [1.01, 6.728, 9.978], [0.252, 5.694, 8.963], [4.373, 0.968, 5.903], [9.897, 6.681, 7.962], [2.63, 5.498, 6.019], [7.764, 7.671, 13.204], [3.447, 0.871, 8.904], [0.547, 1.066, 11.842], [4.5, 7.059, 13.453], [5.702, 2.498, 11.534], [10.42, 4.762, 16.286], [7.42, 2.819, 6.723], [1.883, 1.278, 8.721], [4.524, 4.237, 13.163], [0.444, 3.66, 5.913], [4.423, 2.023, 8.34], [1.805, 4.212, 6.645], [0.62, 0.262, 8.721], [9.338, 9.573, 12.2], [3.784, 10.035, 8.043], [9.432, 7.019, 6.422], [6.34, 7.835, 6.889], [4.916, 10.172, 12.721], [9.876, 4.697, 9.876], [7.082, 8.83, 9.699], [9.619, 7.358, 15.543], [8.34, 2.939, 5.315], [7.462, 1.465, 7.656], [2.255, 6.348, 12.171], [3.711, 0.437, 10.426], [4.338, 3.243, 11.978], [1.031, 7.191, 11.551], [3.818, 6.977, 12.022], [3.541, 6.37, 7.068], [8.438, 3.956, 7.399], [7.816, 10.25, 9.446], [2.795, 9.296, 5.745], [7.284, 2.764, 11.808], [5.598, 9.187, 6.325], [0.454, 9.777, 9.967], [0.24, 7.899, 5.878], [4.464, 9.736, 11.272], [7.67, 3.2, 21.528], [0.144, 4.211, 13.065], [2.474, 6.945, 19.353], [6.911, 7.461, 16.087], [7.669, 10.201, 21.529], [3.831, 1.446, 22.025], [3.211, 0.261, 17.377], [1.166, 6.695, 23.12], [7.713, 1.448, 23.485], [10.198, 6.697, 21.726], [10.197, 3.197, 21.728], [3.058, 9.783, 15.726], [2.46, 4.946, 23.496], [1.166, 3.195, 23.121], [2.12, 5.524, 15.151], [4.364, 1.028, 14.857], [10.18, 2.164, 15.106], [7.713, 4.948, 23.484], [6.42, 3.195, 23.115], [8.102, 7.901, 10.559], [9.083, 4.946, 22.013], [9.566, 4.23, 18.093], [2.361, 2.985, 19.506], [2.884, 10.265, 19.37], [0.02, 1.446, 23.541], [8.91, 5.068, 19.845], [6.55, 9.53, 18.168], [5.274, 1.445, 23.546], [0.67, 3.544, 18.809], [6.133, 6.457, 18.717], [1.166, 10.195, 23.121], [0.019, 4.947, 23.542], [2.42, 6.699, 21.539], [9.586, 10.203, 17.472], [4.416, 2.491, 16.454], [3.342, 5.014, 19.815], [10.238, 10.115, 19.35], [10.196, 10.196, 21.73], [1.498, 8.636, 15.944], [8.75, 0.96, 19.594], [4.944, 10.196, 21.733], [6.42, 6.695, 23.114], [2.461, 1.449, 23.498], [5.273, 8.445, 23.546], [0.955, 6.69, 16.281], [9.083, 1.446, 22.013], [1.385, 8.816, 19.25], [2.418, 3.2, 21.538], [7.671, 6.7, 21.528], [5.508, 7.987, 17.573], [8.086, 5.262, 14.916], [2.461, 8.448, 23.495], [3.833, 8.446, 22.024], [9.057, 8.389, 19.835], [7.981, 6.75, 19.442], [5.273, 4.946, 23.546], [7.712, 8.447, 23.483], [8.514, 2.716, 17.432], [7.724, 0.671, 17.838], [0.851, 3.762, 14.89], [0.019, 8.445, 23.543], [4.944, 3.196, 21.733], [3.676, 6.862, 17.682], [6.42, 10.195, 23.115], [9.084, 8.446, 22.013], [9.966, 6.885, 12.099], [3.752, 1.479, 19.938], [3.877, 8.486, 19.792], [4.945, 6.695, 21.732], [3.831, 4.945, 22.025], [2.418, 10.202, 21.539], [0.958, 6.357, 18.196], [3.451, 3.328, 17.892], [4.676, 8.739, 15.836], [6.323, 9.256, 14.284], [8.517, 6.047, 17.513], [8.848, 5.378, 13.096], [7.679, 2.799, 15.254], [4.528, 5.071, 18.085], [5.084, 4.296, 16.058], [6.111, 1.776, 17.063], [0.917, 3.201, 11.225], [4.12, 5.436, 14.613], [10.058, 10.325, 15.237], [7.896, 4.564, 9.826], [7.828, 0.304, 15.593], [2.616, 2.741, 15.003], [1.169, 8.734, 12.074], [7.795, 1.932, 13.044], [1.245, 1.004, 19.381]]}, "run_times": ["melt and quench of 2 cells with the learned potential PET-MAD, 64 runs (162 atoms): 2,331 to 4,431 s each on 4 vCPUs (AMD EPYC, Intel Xeon).", "r²SCAN relaxation, 128 runs (162 atoms): 132 to 919 s each on 16 vCPUs (AMD EPYC, Intel Xeon).", "HSE06 single point, 4 runs (162 atoms): 407 to 680 s each on 16 vCPUs (AMD EPYC, Intel Xeon)."]}